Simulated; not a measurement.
{"formula": "NSe2", "space_group": "P1", "property": "band gap", "method": {"name": "HSE06, without phonons or spin–orbit coupling, but for the values that name the coupling", "program": "dft", "known_error": "In our tests on 150 semiconductors to which it gave 1 to 4 eV, HSE06 missed the measured gap by 0.3 eV on average, and was up to about 1 eV too narrow in ionic ones."}, "notes": ["HSE06's band edges were sought on its k-mesh, at points where the ground state's bands lie at or near their edges, and where its own levels pointed to a narrower gap. So a place that symmetry doesn't fix is usually taken from those bands, and is only rough.", "In our tests on 16 gaps under 4 eV, HSE06 with the coupling was 0.2 eV narrower than measured on average, and it can be 1 eV narrower in an ionic crystal.", "Coordinates of k are in the reciprocal axes of the conventional cell."], "caution": "The crystal's structure or ground state is in some doubt; see the notes after the results.", "values": {"band_gap_eV": 1.74, "gap_type": "indirect, but nearly direct", "valence_top_at": "zone-boundary point k = (0, 0, 0.5)", "conduction_bottom_at": "near k = (0, 0, 0.25)", "least_direct_gap_eV": 1.76, "least_direct_gap_at": "zone-boundary point k = (0, 0, 0.5)", "band_gap_with_spin_orbit_eV": 1.69}, "structure": {"cell": {"a": 4.513, "b": 5.789, "c": 7.069, "alpha": 68.32, "beta": 78.97, "gamma": 90.04}, "sites": [["N", "1a", 0, 0, 0], ["N", "1a", 0.2155, 0.1086, 0.9667], ["Se", "1a", 0.3373, 0.0648, 0.4414], ["Se", "1a", 0.5075, 0.734, 0.6882], ["Se", "1a", 0.6919, 0.4179, 0.2838], ["Se", "1a", 0.8654, 0.5264, 0.5298]], "relaxed_in": "r²SCAN+rVV10", "starting_structure": "a calculated one from the Open Quantum Materials Database"}, "ground_state": {"method": "r²SCAN+rVV10", "program": "dft", "energy_above_hull_meV_per_atom": 62, "band_gap_eV": 1.15, "magnetic_order": "none"}, "notes_on_the_results": {"notes": ["At their nearest, the two edges' k-points lie 0.24 Å⁻¹ apart.", "The gap with spin–orbit coupling is HSE06's, less the 0.05 eV that the coupling takes from the gap in r²SCAN on this structure.", "The remaining notes are on the crystal's structure and ground state.", "The crystal's relaxation moved far from the starting structure."]}, "run_times": {"this_property": ["HSE06 single point with band energies (6 atoms, 112 k-points, bands at 2 k-points): 32 s on 16 vCPUs (AMD EPYC).", "r²SCAN single point, 2 runs (6 atoms): 9 s (60 k-points) and 25 s (240 k-points) on 4 vCPUs (AMD EPYC).", "r²SCAN single point with band energies (6 atoms, 60 k-points, bands at 215 k-points): 11 s on 16 vCPUs (AMD EPYC).", "r²SCAN single point with band energies (6 atoms, 60 k-points, bands at 22 k-points): 10 s on 4 vCPUs (AMD EPYC).", "r²SCAN+SOC single point with band energies (6 atoms, 60 k-points, with a search for the band edges over many further k-points): 18 s on 16 vCPUs (AMD EPYC).", "Together these used 19 vCPU-minutes.", "Of these, the runs added for a study of the band edges with spin–orbit coupling (methods run: r²SCAN, r²SCAN+SOC) used 11 vCPU-minutes.", "A calculation may also rest on runs that weren't added for it."]}}